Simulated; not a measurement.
{"title": "Selective deposition: binding and first reactions of SiMe₃(OMe) [methoxytrimethylsilane] on amorphous HfO₂ with 6.7 OH per nm²", "notation": "A star marks what is bound to the surface. Me is methyl and OMe is methoxo.", "series": [{"series": "Selective deposition: SiMe₃(OMe) [methoxytrimethylsilane] on each surface", "what_changes": "the surface"}, {"series": "Selective deposition: each inhibitor on amorphous HfO₂ with 6.7 OH per nm²", "what_changes": "the inhibitor"}], "method": {"slab": "The slab was cut from a glass that the learned potential PET-MAD-S 1.6 quenched from the melt, and that r²SCAN+rVV10 relaxed to zero stress. Its lower part is held, and carries three split water molecules. That potential placed the water, and annealed the slab, and r²SCAN+rVV10 then chose among several forms. For this record DFT relaxed all but the 49 held atoms of the slab's 105 (Hf₂₈H₁₄O₆₃), in a periodic cell of 11.05 by 10.82 Å at 92° (1.19 nm²) that is 32.5 Å high.", "dft": "Plane-wave PAW DFT, with a cutoff of 540 eV (around which the plane waves fade out), the Γ point alone, Gaussian smearing of 0.01 eV and a dipole correction. Each gas is one molecule in a box, at the same cutoff. Structures were converged on r²SCAN+rVV10's own forces, to 0.03 eV/Å unless a doubt says otherwise, by our optimiser, in which a learned potential only chooses the next point. Each energy is then a single point with a search for lower electronic states, magnetic ones included. The values in HSE06-D3(BJ), optB88-vdW, rev-vdW-DF2 and ωB97M-V are such single points on r²SCAN+rVV10's structures, and not those methods' own minima or saddles.", "search_for_poses": "Poses of the whole molecule were proposed by the learned potential PET-MAD-S 1.6.0 and another learned potential, from 240 starts and by brief heating. DFT relaxed 6 of the lowest. The bound state is the lowest that stayed whole, of those and of the reactions' own starts, and a lower one may exist.", "search_for_reactions": "The sorts of reaction were chosen by rule, from the molecule's groups and the face's sites. Each was searched with the potential PET-MAD (PET-MAD-S 1.6, learned from r²SCAN without spin), with D3(BJ) added, from many docked starts at a few sites of each kind and from the lowest poses, by climbing from half-made bonds and by driving them. A second search with a learned potential proposed further paths. DFT followed the likeliest paths of the likeliest sorts, going by their tops and by how firmly their products are held. A product is its own path's, and a lower one may lie at another site. A saddle has a negative curvature in DFT, and was followed down on both sides. No barrier was searched for between the gas, the bound state and a path's own start. A lower path, or another reaction altogether, may exist.", "warnings": "The optimiser's points go through the program's interface for dynamics, which can warn of a trajectory's energy whenever the search jumps to an unrelated structure. A real change of electronic state at a given structure shows against its single point, and is then listed as a doubt.", "states": "All of these are r²SCAN+rVV10's, unless a key names another method. An atom's number is its place in the cell, and a bonded neighbour is any atom within about 1.3 times the sum of the covalent radii, which at a saddle can be a mere contact. Energies count from the surface before the step, with any arriving gas far away. An imaginary wavenumber is from DFT's curvature along a direction that the optimiser's model gave, so its size is a lower limit. A slab's gap and edges are those of the whole thin slab at its k-points, surface states and underside included, so they aren't the material's own. Where a molecule has no bound empty level, its LUMO is a state of its box. The dipole is the whole cell's, and is positive where its positive end is on top. Lists of vibrations hold the other atoms still, and so can give a smaller imaginary one. Positions are those of the molecule and the atoms that hold it, with the vacuum along +z."}, "known_errors": ["This method's transition states missed our check against measurements: r²SCAN+rVV10 put 18 of 19, mostly of small molecules on silicon and metals, lower against the gas than experiments do, and was off by 0.38 eV on average (76% of their mean size, or 3.7 decades in a rate at 250 °C), and rev-vdW-DF2 by 0.30 eV (59%). A second check judged r²SCAN+rVV10's mean errors by pass marks that we fixed beforehand. Its measurements are mostly of small molecules, and its desorptions mostly of weakly bound ones, near 200 K. The 55 free-energy barriers to desorption from metals were 22% off, mostly too high, which passes, but is no better than guessing one value for all (rev-vdW-DF2 was 30% off, mostly too low, and misses). Without Au and Ag r²SCAN+rVV10's error is 32%, which would miss. The 31 on bare oxides and graphite were 18% off, which passes (rev-vdW-DF2 was 29% off, and misses). The 20 prefactors of desorption were 1.5 decades off, mostly too high, which only just passes, but is no better than guessing one value for all. The 16 free-energy barriers to a first reaction on metals were 26% off, mostly too low, which misses (rev-vdW-DF2 was 26% off, mostly too low, and misses). The 14 free-energy barriers to a layer's decomposition on metals were 51% off, mostly too high, which misses, and is no better than guessing one value for all (rev-vdW-DF2 was 50% off, and misses). The worst was four times too high, in a perfect layer that left its fragments no free site, and 3 more layers gave no value. The 10 chances that a precursor reacts at a collision were 4.2 decades off, too high in 8, which misses, and is no better than guessing one value for all (rev-vdW-DF2 was 4.0 decades off, too high in 8, and misses). About half of those references are our estimates from the dose that saturates a face, whereas the calculation is for its best site. The 12 chances that H₂ or CH₄ reacts at a collision with a metal were 1.6 decades off, too high in 12, which passes (rev-vdW-DF2 was 1.0 decades off, too high in 10, and passes). The 43 full layers' densities were 27% off, which misses. On metals the outcome was right for 42 of 43 molecules that react on heating, and 18 of 27 that leave whole, which misses. Another 5 of its slowest cases hadn't ended. No rate was checked for a precursor of Mo, Ru or Hf, on a native oxide, or for any precursor on a layer.", "In r²SCAN+rVV10, 39 bound states moved by 0.02 eV on average (1% of the binding), and by 0.2 eV at most. The tops of 34 fastest reactions moved by 0.11 eV (11% of the barrier): four were lower by 0.1 to 0.5 eV, and three were higher, the worst by 0.8 and 1.2 eV. Once a slower reaction's top fell by 0.5 eV, which made it the fastest. Both searches share their potentials and their rules for sites, so they can miss the same path.", "Outside the rates, energies are electronic ones, extrapolated to no smearing, with no zero-point, thermal or entropy terms and no spin–orbit coupling. They hold for this slab and coverage, and the slab's size wasn't varied for this case.", "The face is one ideal slab, without steps, defects or impurities other than any that its description names, and it carries one such molecule in each cell.", "These are calculated steps on ideal slabs, and no forecast of whether or where a film grows, even where the methods agree. A rule that we built on such steps called 22 of 50 published cases of selective deposition rightly (44%), where always saying “no selectivity” gets 25."], "doubts": ["This is one patch of 1.2 nm² of one glass, whose sites differ from each other and from other patches'."], "binding": {"value": {"quantity": "adsorption energy, which is negative where it binds. With its sign turned it's the barrier to desorption, if none lies in the way of adsorption", "eV": {"r²SCAN+rVV10": -1.28, "HSE06-D3(BJ)": -1.39, "optB88-vdW": -1.32, "rev-vdW-DF2": -1.05, "ωB97M-V": -1.41}, "agreement": "The slab's 5 methods with dispersion agree on the sign, and span 0.36 eV, or 28% of r²SCAN+rVV10's value."}, "relaxed_poses_above_the_lowest_in_r²SCAN+rVV10_eV": "0.00, 0.03, 0.05, 0.26, 0.26, 0.42. These are the relaxations' own energies, before any search for a lower magnetic state.", "held_by": "1 bond between its O and the face's Hf", "shortest_distances_Å": {"its O to the face's Hf": 2.39}, "states": {"the surface alone": {"bonded_neighbours_Å": {"Hf73": "O59 1.95, O63 2.05, O76 2.08, O77 2.09, O66 2.20, O67 2.23"}, "bader_charges_e": {"Hf73": 2.67}, "gap_eV": {"r²SCAN+rVV10": 4.29, "HSE06-D3(BJ)": 5.31}, "band_edges_from_the_vacuum_eV": {"r²SCAN+rVV10": {"highest_filled": -5.69, "lowest_empty": -1.4}, "HSE06-D3(BJ)": {"highest_filled": -6.39, "lowest_empty": -1.07}}, "dipole_e_Å": 0.45}, "the free molecule": {"bonded_neighbours_Å": {"Si106": "O120 1.65, C107 1.86, C111 1.87, C115 1.87", "O120": "C119 1.41, Si106 1.65"}, "bader_charges_e": {"Si106": 3.05, "O120": -1.42}, "homo_lumo_gap_eV": {"r²SCAN+rVV10": 6.26, "HSE06-D3(BJ)": 6.7}}, "the bound molecule": {"bonded_neighbours_Å": {"Hf73": "O59 2.01, O63 2.07, O76 2.08, O77 2.12, O66 2.21, O67 2.27, O120 2.39", "Si106": "O120 1.70, C115 1.85, C107 1.86, C111 1.87", "O120": "C119 1.44, Si106 1.70, Hf73 2.39"}, "bader_charges_e": {"Hf73": 2.71, "Si106": 3.03, "O120": -1.41, "sum over the atoms from the gas": 0.01}, "gap_eV": {"r²SCAN+rVV10": 4.31, "HSE06-D3(BJ)": 5.14}, "dipole_e_Å": 0.69}}, "vibrations": {"method": "r²SCAN+rVV10, harmonic, with imaginary wavenumbers written as negative", "moving_atoms": "C4H12OSi", "zero_point_energy_less_the_reactants_eV": 0.06, "wavenumbers_per_cm": [3139, 3104, 3102, 3096, 3095, 3077, 3076, 3069, 3017, 3003, 3000, 2999, 1496, 1473, 1469, 1464, 1457, 1455, 1449, 1446, 1441, 1285, 1271, 1266, 1201, 1173, 1024, 863, 860, 854, 775, 758, 723, 694, 687, 680, 610, 362, 310, 270, 259, 228, 221, 204, 203, 178, 170, 149, 129, 99, 97, 68, 57, 39]}, "positions_Å": "O59 6.98 -0.35 13.55; O63 8.85 1.72 14.26; O66 6.56 1.88 15.13; O67 8.24 -2.06 14.86; Hf73 7.93 0.15 15.25; O76 9.96 -0.32 15.35; O77 6.37 -0.26 16.62; Si106 9.49 0.42 18.49; C107 11.26 1.00 18.46; H108 11.85 0.41 19.17; H109 11.39 2.05 18.73; H110 11.68 0.85 17.46; C111 8.63 0.87 20.08; H112 9.11 0.37 20.92; H113 8.64 1.94 20.30; H114 7.59 0.54 20.05; C115 9.41 -1.41 18.23; H116 10.27 -1.76 17.66; H117 8.49 -1.78 17.76; H118 9.46 -1.89 19.21; C119 8.76 2.67 17.26; O120 8.66 1.24 17.25; H121 8.81 3.04 18.29; H122 7.88 3.09 16.77; H123 9.66 2.98 16.72"}, "reactions": [{"sort": "exchange of its OMe with the face's O–H", "equation": "O–H* + SiMe₃(OMe) → O–SiMe₃* + MeOH", "reacting_bonds": {"where_the_path's_search_began": "at an OH bonded to one Hf, with the proton of a neighbour, an OH bonded to one Hf", "bonds_to_form": ["H104–O120", "Si106–O100"], "bonds_to_break": ["O103–H104", "Si106–O120"], "pairs_that_the_search_drew_together": ["H101–O103"], "bonds_free_to_break_or_stay": ["O100–H101"]}, "outcome": "Two saddles were found on the path.", "values": [{"quantity": "barrier, from the bound molecule to the highest saddle", "eV": {"r²SCAN+rVV10": 1.03, "HSE06-D3(BJ)": 1.12, "optB88-vdW": 1.12, "rev-vdW-DF2": 1.05, "ωB97M-V": 1.13}, "agreement": "The slab's 5 methods with dispersion span 0.10 eV, or 10% of r²SCAN+rVV10's value."}, {"quantity": "energy of the highest saddle, from the reactants apart", "eV": {"r²SCAN+rVV10": -0.24, "HSE06-D3(BJ)": -0.27, "optB88-vdW": -0.2, "rev-vdW-DF2": 0.0, "ωB97M-V": -0.29}, "agreement": "The slab's 5 methods with dispersion span 0.29 eV, or 121% of r²SCAN+rVV10's value."}, {"quantity": "reaction energy with all the products on the surface, from the reactants apart", "eV": {"r²SCAN+rVV10": -1.15, "HSE06-D3(BJ)": -1.2, "optB88-vdW": -1.13, "rev-vdW-DF2": -0.88, "ωB97M-V": -1.2}, "agreement": "The slab's 5 methods with dispersion agree on the sign, and span 0.32 eV, or 28% of r²SCAN+rVV10's value."}, {"quantity": "reaction energy with the by-product in the gas, from the reactants apart", "eV": {"r²SCAN+rVV10": -0.34, "HSE06-D3(BJ)": -0.53, "optB88-vdW": -0.37, "rev-vdW-DF2": -0.24, "ωB97M-V": -0.39}, "agreement": "The slab's 5 methods with dispersion agree on the sign, and span 0.29 eV, or 85% of r²SCAN+rVV10's value."}, {"quantity": "desorption energy of the by-product, which includes the surface's relaxation afterwards, with no barrier searched for", "eV": {"r²SCAN+rVV10": 0.81, "HSE06-D3(BJ)": 0.67, "optB88-vdW": 0.76, "rev-vdW-DF2": 0.63, "ωB97M-V": 0.81}, "agreement": "The slab's 5 methods with dispersion agree on the sign, and span 0.18 eV, or 22% of r²SCAN+rVV10's value."}], "states": [{"state": "the path's start", "is": "a minimum", "energy_eV": -1.08, "lengths_Å": {"H104–O120": 2.54, "Si106–O100": 3.54, "O103–H104": 0.96, "Si106–O120": 1.7, "H101–O103": 2.25, "O100–H101": 0.97}, "bonded_neighbours_Å": {"O100": "H101 0.97, Hf71 2.03", "H101": "O100 0.97", "O103": "H104 0.96, Hf55 2.03", "H104": "O103 0.96", "Si106": "O120 1.70, C107 1.86, C115 1.86, C111 1.87", "O120": "C119 1.44, Si106 1.70, Hf71 2.46"}, "bader_charges_e": {"O100": -1.26, "H101": 0.58, "O103": -1.26, "H104": 0.56, "Si106": 3.03, "O120": -1.4, "sum over the atoms from the gas": 0.01}, "gap_eV": {"r²SCAN+rVV10": 4.29, "HSE06-D3(BJ)": 5.17}, "dipole_e_Å": 0.69, "other_bonds_since_the_reactants": "Hf71–O120 formed"}, {"state": "saddle 1", "is": "a saddle", "energy_eV": -0.24, "lengths_Å": {"H104–O120": 2.33, "Si106–O100": 1.82, "O103–H104": 0.96, "Si106–O120": 2.09, "H101–O103": 1.97, "O100–H101": 0.98}, "angles_deg": {"O103–H104–O120": 133, "Si106–O120–H104": 78, "O120–Si106–O100": 73, "H101–O100–Si106": 103}, "imaginary_wavenumber_per_cm": 79, "bonded_neighbours_Å": {"O100": "H101 0.98, Si106 1.82, Hf71 2.25", "H101": "O100 0.98", "O103": "H104 0.96, Hf55 2.03", "H104": "O103 0.96", "Si106": "O100 1.82, O120 2.09, C107 1.87, C115 1.90, C111 1.91", "O120": "C119 1.41, Si106 2.09, Hf71 2.17"}, "bader_charges_e": {"O100": -1.41, "H101": 0.61, "O103": -1.26, "H104": 0.56, "Si106": 3.02, "O120": -1.3}, "gap_eV": {"r²SCAN+rVV10": 4.29, "HSE06-D3(BJ)": 5.32}, "dipole_e_Å": 0.34, "other_bonds_since_the_reactants": "Hf71–O120 formed"}, {"state": "intermediate 1", "is": "a minimum", "energy_eV": -0.53, "lengths_Å": {"H104–O120": 1.97, "Si106–O100": 1.72, "O103–H104": 0.98, "Si106–O120": 3.03, "H101–O103": 1.7, "O100–H101": 1.01}, "other_bonds_since_the_reactants": "Hf71–O120 formed, and Hf71–O100 parted"}, {"state": "saddle 2", "is": "a saddle", "energy_eV": -0.43, "lengths_Å": {"H104–O120": 1.8, "Si106–O100": 1.69, "O103–H104": 0.99, "Si106–O120": 3.12, "H101–O103": 1.25, "O100–H101": 1.21}, "angles_deg": {"O103–H104–O120": 145, "Si106–O120–H104": 72, "O120–Si106–O100": 55, "H101–O100–Si106": 103}, "imaginary_wavenumber_per_cm": 697, "bonded_neighbours_Å": {"O100": "H101 1.21, Si106 1.69, Hf71 2.27", "H101": "O100 1.21, O103 1.25", "O103": "H104 0.99, H101 1.25, Hf55 2.12", "H104": "O103 0.99", "Si106": "O100 1.69, C107 1.86, C115 1.87, C111 1.87", "O120": "C119 1.39, Hf71 2.09"}, "bader_charges_e": {"O100": -1.5, "H101": 0.62, "O103": -1.27, "H104": 0.61, "Si106": 3.03, "O120": -1.24}, "gap_eV": {"r²SCAN+rVV10": 4.27, "HSE06-D3(BJ)": 5.22}, "dipole_e_Å": 0.52, "other_bonds_since_the_reactants": "Hf71–O120 formed"}, {"state": "the path's end", "is": "a minimum", "energy_eV": -1.15, "lengths_Å": {"H104–O120": 0.99, "Si106–O100": 1.64, "O103–H104": 1.78, "Si106–O120": 3.22, "H101–O103": 0.96, "O100–H101": 2.66}, "bonded_neighbours_Å": {"O100": "Si106 1.64, Hf71 2.04", "H101": "O103 0.96", "O103": "H101 0.96, Hf55 2.05", "H104": "O120 0.99", "Si106": "O100 1.64, C115 1.87, C107 1.87, C111 1.88", "O120": "H104 0.99, C119 1.42, Hf71 2.35"}, "bader_charges_e": {"O100": -1.53, "H101": 0.56, "O103": -1.26, "H104": 0.63, "Si106": 3.05, "O120": -1.2}, "gap_eV": {"r²SCAN+rVV10": 4.28, "HSE06-D3(BJ)": 5.25}, "dipole_e_Å": 0.5, "other_bonds_since_the_reactants": "Hf71–O120 formed"}, {"state": "the surface after the step", "is": "a minimum", "lengths_Å": {"Si106–O100": 1.64, "H101–O103": 0.96, "O100–H101": 2.46}, "bonded_neighbours_Å": {"O100": "Si106 1.64, Hf71 2.00", "H101": "O103 0.96", "O103": "H101 0.96, Hf55 1.99", "Si106": "O100 1.64, C115 1.87, C107 1.87, C111 1.87"}, "bader_charges_e": {"O100": -1.53, "H101": 0.57, "O103": -1.26, "Si106": 3.05}, "gap_eV": {"r²SCAN+rVV10": 4.3, "HSE06-D3(BJ)": 5.35}, "band_edges_from_the_vacuum_eV": {"r²SCAN+rVV10": {"highest_filled": -5.87, "lowest_empty": -1.57}, "HSE06-D3(BJ)": {"highest_filled": -6.58, "lowest_empty": -1.23}}, "dipole_e_Å": 0.34}, {"state": "the leaving gas", "is": "a molecule of CH₄O", "lengths_Å": {"H104–O120": 0.96}, "bonded_neighbours_Å": {"H104": "O120 0.96", "O120": "H104 0.96, C119 1.42"}, "bader_charges_e": {"H104": 0.56, "O120": -1.11}, "homo_lumo_gap_eV": {"r²SCAN+rVV10": 6.43, "HSE06-D3(BJ)": 7.08}}], "vibrations_at_its_top": {"method": "r²SCAN+rVV10, harmonic, with imaginary wavenumbers written as negative", "moving_atoms": "C4H14O2Si", "zero_point_energy_less_the_reactants_eV": 0.08, "wavenumbers_per_cm": [3654, 3442, 3111, 3103, 3101, 3097, 3081, 3068, 3044, 3024, 3015, 3011, 2997, 2956, 1509, 1486, 1476, 1468, 1462, 1456, 1447, 1445, 1440, 1280, 1269, 1261, 1184, 1176, 1094, 1078, 872, 854, 832, 815, 765, 758, 727, 682, 666, 651, 613, 527, 490, 465, 428, 379, 346, 326, 286, 245, 222, 210, 208, 183, 176, 162, 148, 114, 100, 80, 52, 28, -62]}, "positions_Å": {"saddle 1": "Hf55 4.16 4.70 16.76; Hf71 7.48 6.66 15.51; O100 6.44 7.76 17.18; H101 5.65 7.22 17.40; O103 4.99 5.63 18.36; H104 5.91 5.37 18.52; Si106 7.45 7.67 18.69; C107 9.05 8.56 18.33; H108 9.40 9.03 19.25; H109 8.92 9.37 17.60; H110 9.85 7.91 17.96; C111 6.36 8.98 19.56; H112 5.37 8.57 19.77; H113 6.80 9.24 20.52; H114 6.22 9.91 19.00; C115 7.63 6.52 20.19; H116 7.42 7.08 21.10; H117 8.65 6.13 20.26; H118 6.95 5.66 20.19; C119 8.93 5.07 17.86; O120 7.92 5.99 17.53; H121 9.91 5.57 17.97; H122 9.01 4.31 17.08; H123 8.70 4.56 18.80", "the surface after the step": "Hf55 4.19 4.69 16.82; Hf71 7.47 6.66 15.40; O100 7.07 7.42 17.21; H101 5.44 6.16 18.56; O103 5.00 5.31 18.52; Si106 7.89 7.64 18.61; C107 9.20 8.96 18.45; H108 9.65 9.16 19.43; H109 8.79 9.91 18.10; H110 10.01 8.67 17.78; C111 6.67 8.20 19.92; H112 5.91 7.44 20.15; H113 7.19 8.42 20.86; H114 6.15 9.11 19.62; C115 8.69 6.03 19.11; H116 9.21 6.10 20.06; H117 9.42 5.72 18.35; H118 7.94 5.23 19.19"}}, {"sort": "scission of its Si–OMe bond", "equation": "SiMe₃(OMe) → SiMe₃* + OMe*, with further changes of bonds", "reacting_bonds": {"where_the_path's_search_began": "with the molecule's Si brought to an OH bonded to one Hf, and its O to a Hf atom bonded to six O", "bonds_to_form": ["Si106–O103", "O120–Hf71"], "bonds_to_break": ["Si106–O120"]}, "outcome": "One saddle was found on the path. Another proposed path has a saddle 0.34 eV lower in r²SCAN+rVV10, but was passed over, as its product was poorer or its other stages higher or not found.", "doubts": ["Some of these results are doubtful; see the notes after them."], "values": [{"quantity": "barrier, from the bound molecule to the highest saddle", "eV": {"r²SCAN+rVV10": 1.29, "HSE06-D3(BJ)": 1.4, "optB88-vdW": 1.38, "rev-vdW-DF2": 1.3, "ωB97M-V": 1.38}, "agreement": "The slab's 5 methods with dispersion span 0.11 eV, or 9% of r²SCAN+rVV10's value."}, {"quantity": "energy of the highest saddle, from the reactants apart", "eV": {"r²SCAN+rVV10": 0.01, "HSE06-D3(BJ)": 0.01, "optB88-vdW": 0.05, "rev-vdW-DF2": 0.25, "ωB97M-V": -0.04}, "agreement": "The slab's 5 methods with dispersion disagree on the sign, and span 0.29 eV."}, {"quantity": "reaction energy with all the products on the surface, from the reactants apart", "eV": {"r²SCAN+rVV10": -1.51, "HSE06-D3(BJ)": -1.53, "optB88-vdW": -1.5, "rev-vdW-DF2": -1.3, "ωB97M-V": -1.52}, "agreement": "The slab's 5 methods with dispersion agree on the sign, and span 0.23 eV, or 15% of r²SCAN+rVV10's value."}], "states": [{"state": "the saddle", "is": "a saddle", "energy_eV": 0.01, "lengths_Å": {"Si106–O103": 2.0, "O120–Hf71": 2.1, "Si106–O120": 2.41}, "angles_deg": {"O120–Si106–O103": 71, "Si106–O120–Hf71": 101}, "imaginary_wavenumber_per_cm": 62, "bonded_neighbours_Å": {"Hf71": "O80 2.07, O120 2.10, O70 2.11, O56 2.15, O100 2.21, O67 2.23, O61 2.25", "O103": "H104 0.98, Si106 2.00, Hf55 2.11", "Si106": "C107 1.90, C111 1.91, C115 1.92, O100 1.91, O103 2.00", "O120": "C119 1.40, Hf71 2.10"}, "bader_charges_e": {"Hf71": 2.75, "O103": -1.36, "Si106": 3.03, "O120": -1.25, "sum over the atoms from the gas": 0.11}, "gap_eV": {"r²SCAN+rVV10": 4.3, "HSE06-D3(BJ)": 5.3}, "dipole_e_Å": 0.23, "other_bonds_since_the_reactants": "O100–Si106 formed"}, {"state": "the path's end", "is": "a minimum", "energy_eV": -1.51, "lengths_Å": {"Si106–O103": 1.64, "O120–Hf71": 2.31, "Si106–O120": 3.68}, "bonded_neighbours_Å": {"Hf71": "O100 2.05, O56 2.07, O80 2.08, O70 2.13, O67 2.21, O120 2.31, O61 2.33", "O103": "Si106 1.64, Hf55 2.08", "Si106": "O103 1.64, C115 1.87, C111 1.87, C107 1.88", "O120": "H104 0.99, C119 1.43, Hf71 2.31"}, "bader_charges_e": {"Hf71": 2.74, "O103": -1.55, "Si106": 3.06, "O120": -1.2, "sum over the atoms from the gas": 0.21}, "gap_eV": {"r²SCAN+rVV10": 4.27, "HSE06-D3(BJ)": 5.17}, "dipole_e_Å": 0.66, "other_bonds_since_the_reactants": "H104–O120 formed, and O103–H104 parted"}], "notes_on_the_results": {"doubts": ["By the path's end, H104–O120 formed, and O103–H104 parted too. The energies include that."]}}], "rates": {"about": "Rates are by transition-state theory, from each named method's energies on r²SCAN+rVV10's structures, with a value for each temperature. The spread is the range of the methods' logarithms. rev-vdW-DF2 and optB88-vdW are close kin, so their agreement shows little. Gases are ideal, with their translation, rigid rotation, symmetry number and spin. Calculated vibrations are r²SCAN+rVV10's harmonic ones, of the whole molecule and of the surface's light atoms that it engages. A small imaginary one counts as real, and any under 50 cm⁻¹ is raised to that. Estimated vibrations come from a rule of ours, which turns a gas's rigid motions into soft vibrations and is fitted to calculated ones, so their prefactors are only typical ones. On 919 calculated states, most of them outside that fit, it misses the free energy's thermal part by 12% on average (about 13-fold in a rate at 280 °C), and by far more with bulky ligands, so it's shifted to match a like calculated state where there is one. Every site is taken to cover 0.2 nm², to match the calculated one, to ignore its neighbours and to trap each molecule that strikes it while it's empty. Desorption follows from that by detailed balance. “At once” marks a constant over kT/h, about 10¹³ s⁻¹, where this theory fails and no spread is given. A reaction's rate is how fast an unreacted site is converted for good, if that were its only reaction. A product can fall back until its by-product leaves, or until a further step uses it up, which is assumed to take a second. Only the time that a site spends unreacted is counted, so a rate can exceed that step's. The rate includes the wait for a molecule, so it can't exceed the collisions, and methods that all reach that limit may still differ on the barrier. Tunnelling, other conformers and a weakly bound molecule's free gliding are left out, so the spread isn't the whole error. These are single steps on an ideal face, and not rates of growth.", "celsius": [150, 250, 350, 450], "gas_pressure_Pa": 10, "log10_collisions_with_a_site_per_second": [4.4, 4.4, 4.3, 4.3], "the_whole_molecule": {"vibrations": "calculated", "entropy_of_adsorption_J_per_mol_K_at_250_C_and_1_bar": -204, "desorption": {"log10_prefactor_per_second_at_250_C": 18.8, "arrhenius_activation_energy_eV_at_250_C": {"r²SCAN+rVV10": 1.16, "rev-vdW-DF2": 0.93, "optB88-vdW": 1.21, "HSE06-D3(BJ)": 1.28, "ωB97M-V": 1.3}, "log10_rate_constant_per_second": {"r²SCAN+rVV10": [4.9, 7.6, 9.4, 10.6], "rev-vdW-DF2": [7.7, 9.8, 11.2, 12.2], "optB88-vdW": [4.4, 7.2, 9.0, 10.3], "HSE06-D3(BJ)": [3.6, 6.5, 8.4, 9.8], "ωB97M-V": [3.3, 6.3, 8.3, 9.7], "spread": [4.4, 3.5, 2.9, 2.5]}}, "log10_share_of_sites_taken_if_it_did_not_react": {"r²SCAN+rVV10": [-0.6, -3.2, -5.1, -6.4], "rev-vdW-DF2": [-3.3, -5.5, -6.9, -8.0], "optB88-vdW": [-0.3, -2.8, -4.7, -6.1], "HSE06-D3(BJ)": [-0.1, -2.1, -4.1, -5.6], "ωB97M-V": [0.0, -2.0, -4.0, -5.4], "spread": [3.3, 3.5, 2.9, 2.6]}}, "reactions": [{"equation": "O–H* + SiMe₃(OMe) → O–SiMe₃* + MeOH", "vibrations": "calculated", "over_its_transition_state_from_the_bound_molecule": {"log10_prefactor_per_second_at_250_C": 11.8, "arrhenius_activation_energy_eV_at_250_C": {"r²SCAN+rVV10": 1.03, "rev-vdW-DF2": 1.04, "optB88-vdW": 1.11, "HSE06-D3(BJ)": 1.11, "ωB97M-V": 1.12}, "log10_rate_constant_per_second": {"r²SCAN+rVV10": [-0.5, 1.9, 3.4, 4.6], "rev-vdW-DF2": [-0.6, 1.7, 3.3, 4.5], "optB88-vdW": [-1.5, 1.0, 2.8, 4.0], "HSE06-D3(BJ)": [-1.5, 1.0, 2.8, 4.0], "ωB97M-V": [-1.6, 1.0, 2.7, 3.9], "spread": [1.1, 0.9, 0.7, 0.7]}}, "log10_reverse_rate_constant_per_second": {"r²SCAN+rVV10": [1.6, 3.6, 5.0, 6.0], "rev-vdW-DF2": [1.9, 3.9, 5.2, 6.2], "optB88-vdW": [1.3, 3.4, 4.8, 5.8], "HSE06-D3(BJ)": [1.3, 3.4, 4.8, 5.8], "ωB97M-V": [1.5, 3.5, 4.9, 5.9], "spread": [0.6, 0.5, 0.4, 0.4]}, "desorption_of_its_by_product": {"log10_prefactor_per_second_at_250_C": 18.3, "arrhenius_activation_energy_eV_at_250_C": {"r²SCAN+rVV10": 0.69, "optB88-vdW": 0.64, "HSE06-D3(BJ)": 0.55, "ωB97M-V": 0.7}, "log10_rate_constant_per_second": {"r²SCAN+rVV10": [10.0, 11.6, 12.7, "at once"], "rev-vdW-DF2": [12.1, "at once", "at once", "at once"], "optB88-vdW": [10.6, 12.1, 13.1, "at once"], "HSE06-D3(BJ)": [11.7, 12.9, "at once", "at once"], "ωB97M-V": [10.0, 11.6, 12.6, "at once"], "spread": [2.1, null, null, null]}}, "log10_chance_that_a_colliding_molecule_reacts_before_it_leaves": {"r²SCAN+rVV10": [-5.4, -5.7, -5.9, -6.1], "rev-vdW-DF2": [-8.3, -8.1, -7.9, -7.7], "optB88-vdW": [-5.9, -6.1, -6.3, -6.3], "HSE06-D3(BJ)": [-5.1, -5.5, -5.7, -5.8], "ωB97M-V": [-4.9, -5.3, -5.6, -5.8], "spread": [3.4, 2.8, 2.3, 1.9]}, "log10_rate_per_site_per_second_if_it_were_the_only_reaction": {"r²SCAN+rVV10": [-1.1, -1.4, -1.6, -1.8], "rev-vdW-DF2": [-3.9, -3.7, -3.6, -3.5], "optB88-vdW": [-1.8, -1.8, -2.0, -2.1], "HSE06-D3(BJ)": [-1.6, -1.1, -1.4, -1.6], "ωB97M-V": [-1.6, -1.0, -1.3, -1.5], "spread": [2.8, 2.7, 2.3, 2.0]}}, {"equation": "SiMe₃(OMe) → SiMe₃* + OMe*, with further changes of bonds", "note": "By r²SCAN+rVV10 at 350 °C its product mostly falls back, so its rate rests on the assumed further step, and would be higher if that is quicker.", "vibrations": "calculated and estimated", "over_its_transition_state_from_the_bound_molecule": {"log10_prefactor_per_second_at_250_C": 11.0, "log10_rate_constant_per_second": {"r²SCAN+rVV10": [-4.2, -1.3, 0.7, 2.1], "rev-vdW-DF2": [-4.4, -1.5, 0.5, 2.0], "optB88-vdW": [-5.3, -2.2, -0.1, 1.5], "HSE06-D3(BJ)": [-5.6, -2.4, -0.3, 1.3], "ωB97M-V": [-5.3, -2.2, -0.1, 1.5], "spread": [1.4, 1.1, 1.0, 0.8]}}, "log10_rate_per_site_per_second_if_it_were_the_only_reaction": {"r²SCAN+rVV10": [-4.9, -4.6, -5.0, -6.5], "rev-vdW-DF2": [-7.7, -6.9, -6.8, -7.9], "optB88-vdW": [-5.6, -5.0, -5.2, -6.6], "HSE06-D3(BJ)": [-5.7, -4.6, -4.9, -6.3], "ωB97M-V": [-5.3, -4.1, -4.8, -6.4], "spread": [2.8, 2.8, 2.0, 1.6]}}]}, "run_times": ["placing of the adsorbate's starts, by geometry alone: 4 s on 4 vCPUs (AMD EPYC).", "relaxations with a learned potential, and not DFT, 2 runs (123 atoms): 2 to 54 s each on one shared H100.", "anneals by molecular dynamics, and relaxations with a learned potential, and not DFT, 3 runs (117 to 123 atoms): 49 to 68 s each on one shared H100.", "search for poses with the learned potential PET-MAD-S 1.6.0 and D3 (123 atoms): 966 s on 16 vCPUs (Intel Xeon).", "r²SCAN+rVV10 relaxation, with the learned potential PET-MAD choosing the steps, 12 runs (105 to 123 atoms): 46 to 309 s each on 16 vCPUs (AMD EPYC, Intel Xeon).", "r²SCAN+rVV10 single point, with a search for lower electronic states, 15 runs (105 to 123 atoms): 84 to 219 s each on 16 vCPUs (AMD EPYC, Intel Xeon).", "r²SCAN+rVV10 relaxation of a molecule in the DFT code, with the learned potential PET-MAD choosing the steps, 2 runs (6 to 18 atoms): 22 to 25 s each on 8 vCPUs (AMD EPYC).", "r²SCAN+rVV10 single point of a molecule in the DFT code, with a search for lower electronic states, 2 runs (6 to 18 atoms): 29 to 39 s each on 8 vCPUs (AMD EPYC).", "search for the step's paths with the learned potential PET-MAD and D3(BJ), 2 runs (123 atoms): 5,067 to 6,058 s each on 16 vCPUs (AMD EPYC).", "first guesses at the step's saddles with the learned potential PET-MAD and D3(BJ), 2 runs (123 atoms): 573 to 577 s each on 16 vCPUs (AMD EPYC).", "searches for saddles and their ends with a learned potential, and not DFT, 6 runs (123 atoms): 31 to 328 s each on one shared H100.", "turning groups about their bonds, with no energies, 2 runs: 3 s each on 4 vCPUs (AMD EPYC).", "checks of the proposed structures with the learned potential PET-MAD and D3(BJ), 2 runs (123 atoms): 694 to 1,197 s each on 8 vCPUs (AMD EPYC).", "r²SCAN+rVV10 search for saddles and their ends in the DFT code, with the learned potential PET-MAD choosing the steps, 2 runs (123 atoms): 2,223 to 3,423 s each on 16 vCPUs (AMD EPYC).", "rev-vdW-DF2 single point of a molecule in the DFT code, with a search for lower electronic states, 2 runs (6 to 18 atoms): 21 to 45 s each on 8 vCPUs (AMD EPYC).", "optB88-vdW single point of a molecule in the DFT code, with a search for lower electronic states, 2 runs (6 to 18 atoms): 22 to 34 s each on 8 vCPUs (AMD EPYC).", "HSE06-D3(BJ) single point of a molecule in the DFT code, with a search for lower electronic states, 2 runs (6 to 18 atoms): 26 to 57 s each on 8 vCPUs (AMD EPYC).", "ωB97M-V single point of a molecule in the DFT code, with a search for lower electronic states, 2 runs (6 to 18 atoms): 62 to 169 s each on 8 vCPUs (AMD EPYC, Intel Xeon).", "rev-vdW-DF2 single point, with a search for lower electronic states, 2 runs (105 to 123 atoms): 45 to 106 s each on 16 vCPUs (AMD EPYC).", "optB88-vdW single point, with a search for lower electronic states, 2 runs (105 to 123 atoms): 53 to 90 s each on 16 vCPUs (AMD EPYC).", "HSE06-D3(BJ) single point, with a search for lower electronic states, 2 runs (105 to 123 atoms): 22 to 24 s each on one H200.", "ωB97M-V single point, with a search for lower electronic states (105 atoms): 43 s on one H200.", "rev-vdW-DF2 single points on 3 structures in the DFT code, with a search for lower electronic states (123 atoms): 325 s on 16 vCPUs (AMD EPYC).", "optB88-vdW single points on 3 structures in the DFT code, with a search for lower electronic states (123 atoms): 308 s on 16 vCPUs (AMD EPYC).", "HSE06-D3(BJ) single points on 3 structures in the DFT code, with a search for lower electronic states (123 atoms): 65 s on one H100.", "ωB97M-V single points on 3 structures in the DFT code, with a search for lower electronic states (123 atoms): 124 s on one H200.", "rev-vdW-DF2 single points on 5 structures in the DFT code, with a search for lower electronic states (123 atoms): 485 s on 16 vCPUs (AMD EPYC).", "optB88-vdW single points on 5 structures in the DFT code, with a search for lower electronic states (123 atoms): 292 s on 16 vCPUs (AMD EPYC).", "HSE06-D3(BJ) single points on 5 structures in the DFT code, with a search for lower electronic states (123 atoms): 102 s on one H200.", "ωB97M-V single points on 5 structures in the DFT code, with a search for lower electronic states (123 atoms): 219 s on one H200.", "r²SCAN+rVV10 force constants by finite differences in the DFT code, 12 runs (105 to 123 atoms): 274 to 1,581 s each on 16 vCPUs (AMD EPYC).", "r²SCAN+rVV10 force constants by finite differences in the DFT code, 2 runs (6 to 18 atoms): 142 to 855 s each on 8 vCPUs (AMD EPYC).", "ωB97M-V single point, with a search for lower electronic states (123 atoms): 45 s on one H100."]}